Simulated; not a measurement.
{"formula": "FeCo2Pt", "space_group": "I4/mmm", "property": "magnetic ground state among collinear orders", "method": {"name": "r²SCAN", "program": "dft", "known_error": "On metals of V to Ni other than oxides and halides in our tests, it told rightly whether a magnet has a net moment or is an antiferromagnet in 82 of 96, made strong magnets' net moments 14% too large on average, and gave moments to 13 of 22 that have no magnetic order. Its competing phases and elements may have used any of our builds. Put on one zero, their energies agreed within 0.13 meV per atom in nine of ten, but about one magnetic run in fifty ended in another state."}, "notes": ["The moments are spins alone, and a site's is that within a sphere whose radius is about 0.4 of its atom's shortest bond.", "The values with spin–orbit coupling rest on a further run, with no atom moved and the spins started along c. All the others leave it out.", "Moments that are too large can reverse the polarisation's sign, as they do in iron.", "r²SCAN puts the magnetic metals Cr, Fe and Co too low in energy beside many of their compounds, so one that has been made can seem unstable, most of all where that element is among its competing phases.", "In our tests r²SCAN made most magnetic metals' net moments too large, a few by over half. A weak moment can be several times too large, and even a large one may not be real."], "caution": "Some of these results are doubtful; see the notes after them.", "structure": {"cell": {"a": 3.668, "c": 7.387}, "sites": [["Fe", "2a", 0, 0, 0], ["Co", "4d", 0, 0.5, 0.25], ["Pt", "2b", 0, 0, 0.5]], "relaxed_in": "r²SCAN", "starting_structure": "a calculated one from the Alexandria database"}, "values": {"magnetic_order": "ferromagnetic", "kind_of_order_is_decided_in_this_method": true, "net_moment_μB_per_formula_unit": 7.25, "magnetisation_T": 1.7, "site_moments_μB": {"Fe": 3.08, "Co": 2.05, "Pt": 0.42}, "spin_polarisation_at_fermi_level_percent": -65, "with_spin_orbit": {"sizes_of_spin_moments_μB": {"Fe": 3.07, "Co": 2.04, "Pt": 0.42}, "net_spin_moment_μB_per_formula_unit": 7.21}, "without_it_on_the_same_k_points": {"sizes_of_spin_moments_μB": {"Fe": 3.07, "Co": 2.05, "Pt": 0.42}, "net_spin_moment_μB_per_formula_unit": 7.23}, "list_of_orders": [{"order": "parallel spins", "energy_meV_per_magnetic_atom": 0}, {"order": "spins opposed in 1/4 of the Co–Co pairs at 2.59 Å and 1/4 of the Co–Fe pairs at 2.60 Å", "energy_meV_per_magnetic_atom": 161}, {"order": "spins opposed in none of the Co–Co pairs at 2.59 Å and half of the Co–Fe pairs at 2.60 Å", "energy_meV_per_magnetic_atom": 176}, {"order": "spins opposed in all of the Co–Co pairs at 2.59 Å and half of the Co–Fe pairs at 2.60 Å", "energy_meV_per_magnetic_atom": 210}, {"order": "Co opposed to Fe (spins opposed in none of the Co–Co pairs at 2.59 Å and all of the Co–Fe pairs at 2.60 Å)", "energy_meV_per_magnetic_atom": 320}]}, "ground_state": {"method": "r²SCAN", "program": "dft", "energy_above_hull_meV_per_atom": 99}, "notes_on_the_results": {"notes": ["By their coarse meshes of k-points, the list's energies can be several meV off.", "The polarisation is averaged over about 0.1 eV, and is negative since it favours the minority spin.", "This is the lowest state found from 12 collinear starts. The list's distances and energies, per Fe or Co atom, are from rougher runs with fewer k-points, on the structure relaxed from parallel spins. With the two compared states relaxed and with the full k-points, the best other state of short period (spins opposed in none of the Co–Co pairs at 2.59 Å and half of Co–Fe at 2.60 Å) lies 147 meV per Fe or Co atom higher. An order that turns over less often, as with two layers up and two down, or unevenly, as with one spin in four, lies closer to parallel spins, at +116 meV per Fe or Co atom with the full k-points, but isn't counted as the best other state. The list leaves out further states, from +211 up."]}}